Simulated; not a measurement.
{"formula": "Sn4Se3S", "space_group": "Pm", "property": "Mössbauer parameters", "of": {"nucleus": "119Sn"}, "method": {"name": "r²SCAN+rVV10", "program": "dft", "known_error": "In our tests its isomer shifts missed 27 measured ones by 0.12 mm/s on average, and its splittings were typically a quarter off, and too large for tin(II)."}, "notes": ["The parameters are for atoms at rest. Velocities are for the γ ray of 23.87 keV. The splitting has the sign of eQVzz, for the excited level's tabulated quadrupole moment Q of −132 mb (Stone, IAEA, INDC(NDS)-0833, 2021). A site's number counts its element's sites in the structure's order.", "The isomer shift is against CaSnO₃ or SnO₂, from the density at the nucleus by a straight line that is fitted to the measured shifts of 27 sites. How well it ranks similar crystals hasn't been tested.", "Spin–orbit coupling is left out, which can move the gradients at and beside Sn. In our tests it moved some heavy elements' by next to nothing, and Bi's in Bi₂Se₃ by over half."], "caution": "The crystal's structure or ground state is in some doubt; see the notes after the results.", "structure": {"cell": {"a": 4.559, "b": 4.079, "c": 11.425, "beta": 90.15}, "sites": [["Sn", "1a", 0, 0, 0], ["Sn", "1a", 0.2405, 0, 0.502], ["Sn", "1b", 0.4662, 0.5, 0.2595], ["Sn", "1b", 0.7451, 0.5, 0.7711], ["Se", "1a", 0.3438, 0, 0.7416], ["Se", "1a", 0.8715, 0, 0.2362], ["Se", "1b", 0.8398, 0.5, 0.5332], ["S", "1b", 0.3674, 0.5, 0.0335]], "relaxed_in": "r²SCAN+rVV10", "starting_structure": "a calculated one from the Open Quantum Materials Database"}, "values": {"sites": {"Sn1": {"isomer_shift_mm_per_s": 3.29, "quadrupole_splitting_mm_per_s": 1.02, "Vzz_1e21_V_per_m2": -12.1, "asymmetry": 0.28, "Vzz_axis": "at 63° to its shortest bond (to S)"}, "Sn2": {"isomer_shift_mm_per_s": 3.32, "quadrupole_splitting_mm_per_s": 0.93, "Vzz_1e21_V_per_m2": -10.9, "asymmetry": 0.45, "Vzz_axis": "at 58° to its shortest bond (to Se)"}, "Sn3": {"isomer_shift_mm_per_s": 3.26, "quadrupole_splitting_mm_per_s": 1.0, "Vzz_1e21_V_per_m2": -12.0, "asymmetry": 0.26, "Vzz_axis": "at 44° to its shortest bond (to S)"}, "Sn4": {"isomer_shift_mm_per_s": 3.27, "quadrupole_splitting_mm_per_s": 1.02, "Vzz_1e21_V_per_m2": -12.1, "asymmetry": 0.35, "Vzz_axis": "at 46° to its shortest bond (to Se)"}}, "mean_isomer_shift_mm_per_s": 3.28}, "ground_state": {"method": "r²SCAN+rVV10", "program": "dft", "energy_above_hull_meV_per_atom": 3, "magnetic_order": "none"}, "notes_on_the_results": {"notes": ["By Löwdin's projections, Sn1's valence shell holds 1.78 s and 1.80 p electrons, of which the p orbital along the axis of Vzz holds 0.71 electrons, and the two across it 0.55 each on average; Sn3's valence shell holds 1.78 s and 1.84 p electrons, of which the p orbital along the axis of Vzz holds 0.72 electrons, and the two across it 0.56 each on average; Sn4's valence shell holds 1.78 s and 1.86 p electrons, of which the p orbital along the axis of Vzz holds 0.72 electrons, and the two across it 0.57 each on average. These counts move charge from anions to cations, so they compare only between sites with like neighbours, and to about 0.03 electron. In our tests an imbalance of under 0.2 electron followed the gradient poorly. In a few test crystals an s electron was worth about +3.6 mm/s of shift, and a p electron −0.4.", "The remaining notes are on the crystal's structure and ground state.", "At its size, the gap in r²SCAN+rVV10 is typically 20 to 40% too narrow, by our tests, and can be under half the real one."]}, "run_times": {"this_property": ["r²SCAN+rVV10 single point with electric field gradients (8 atoms, 192 k-points): 27 s on 4 vCPUs (AMD EPYC).", "r²SCAN+rVV10 single point (8 atoms, 192 k-points): 34 s on 4 vCPUs (AMD EPYC).", "Together these used 4.1 vCPU-minutes."]}}